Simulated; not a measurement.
{"formula": "YAuZn4", "space_group": "P-6m2", "property": "electric field gradients and quadrupole couplings", "method": {"name": "r²SCAN", "program": "dft", "known_error": "These runs use's own PAW data, which differ from the ground state's."}, "notes": ["The gradients are for atoms at rest. Vzz is the tensor's principal value of largest size. A coupling is the size of eQVzz/h, for the isotope's tabulated quadrupole moment Q (Stone, IAEA, INDC(NDS)-0833, 2021). A site's number counts its element's sites in the structure's order.", "Spin–orbit coupling is left out, which can move the gradients at and beside Au. In our tests it moved some heavy elements' by next to nothing, and Bi's in Bi₂Se₃ by over half."], "caution": "Some of these results are doubtful; see the notes after them.", "values": {"sites": {"Y": {"Vzz_1e21_V_per_m2": 3.7, "asymmetry": 0.0}, "Au": {"Vzz_1e21_V_per_m2": -14.4, "asymmetry": 0.0, "Vzz_axis": "along c", "isotope": "197Au", "quadrupole_coupling_size_MHz": 190, "highest_NQR_line_MHz": 95.2}, "Zn1": {"Vzz_1e21_V_per_m2": -3.32, "asymmetry": 0.0, "isotope": "67Zn", "quadrupole_coupling_size_MHz": 9.78, "highest_NQR_line_MHz": 2.93}, "Zn2": {"Vzz_1e21_V_per_m2": -1.93, "asymmetry": 0.63, "isotope": "67Zn", "quadrupole_coupling_size_MHz": 5.7, "highest_NQR_line_MHz": 1.6}}}, "structure": {"cell": {"a": 5.27, "c": 4.307}, "sites": [["Y", "1a", 0, 0, 0], ["Au", "1c", "1/3", "2/3", 0], ["Zn", "1e", "2/3", "1/3", 0], ["Zn", "3k", 0.5028, 0.4972, 0.5]], "relaxed_in": "r²SCAN", "starting_structure": "a calculated one, made by putting other elements into a structure from the Materials Project or the Crystallography Open Database and relaxing it with the learned potential PET-OMat"}, "ground_state": {"method": "r²SCAN", "program": "dft", "energy_above_hull_meV_per_atom": 17, "magnetic_order": "none"}, "notes_on_the_results": {"notes": ["By Löwdin's projections in the DFT code, Au's d orbitals hold 9.69 electrons, and dxy + dx²−y² − (dxz + dyz)/2 − dz² is −0.02, with z along the axis of Vzz. These counts move charge from anions to cations, so they compare only between sites with like neighbours, and to about 0.03 electron. A positive imbalance makes Vzz more positive, but uneven p orbitals, which aren't counted, often outweigh it.", "The gradient at Au is less sure than the known error says. Those of linear gold(I) were 11 to 38% too small, and those of square-planar gold(III) up to 1.9 mm/s off, most of all where the measured one is near zero.", "At Y, Zn1 and Zn2, a coarser mesh of k-points may change the gradient by up to a quarter, or by 0.04 × 10²¹ V/m² where it is small."]}, "run_times": {"this_property": ["r²SCAN single point with electric field gradients (6 atoms, 4,864 k-points): 33 s on 4 vCPUs (Intel Xeon).", "r²SCAN single point with electric field gradients on a coarser k-mesh as a check (6 atoms, 2,160 k-points): 23 s on 4 vCPUs (Intel Xeon).", "r²SCAN single point (6 atoms, 1,200 k-points): 23 s on 4 vCPUs (AMD EPYC).", "Together these used 5.3 vCPU-minutes."]}}